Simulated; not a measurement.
{"material": "amorphous SiO₂/largely crystalline HfO₂ with an oxide layer of 75% Zr and 25% Pm", "family": "dipole layers between amorphous silica and largely crystalline hafnia", "design": {"dopant": "Zr", "codopant": "Pm", "share": 25}, "added_cations_1e14_per_cm2": {"Pm": 1.81, "Zr": 5.44}, "method": "Learned potentials made this structure. NEP89 quenched the two films, and PET-MAD relaxed them, and then, with every mass set to 25 u, melted the middle of the stack at 5000 K, held it at 3200 K for 4.5 ps, cooled it to 1400 K in 9 ps and then to 100 K, and relaxed it. r²SCAN in our DFT code at 500 eV (PAW, Γ point, dipole correction) then relaxed it for up to 12 steps, towards 0.12 eV/Å. Atoms tagged 0 stayed where the potentials put them, and those tagged 2 moved as one body. The undoped stacks' and crystalline oxides' values were calculated beforehand in our DFT code, with the same PAW files. A threshold shift is the vacuum step of a blank, which is the same stack with a layer of HfO₂, less this stack's. The learned potential is poor for open 4f shells, so it melted La in place of Pm, and only the DFT relaxation tells the two apart. There Pm is trivalent, with its 4f electrons held in the core, so their levels are left out of the gap.", "check_against_measurements": "This method missed its check: for six elements, differences between mean shifts were 0.32 V off, where 0.25 was allowed and predicting no change gives 0.44. That supports a large change's direction, and not its size. The other quantities are unchecked. No measured shift was compared for Pm. No measured shift was compared for Zr.", "limits": "There is no silicon channel, gate metal or fixed charge, and the layer was put at the interface by hand. The potentials have no explicit long-range electrostatics. PET-MAD's energies favour large dipoles more than r²SCAN's do, so it probably exaggerates differences between layers. The slab's free faces can set its gap. The melt's height is fixed by an assumed volume for each oxide, which the added thickness mostly repeats.", "note": "This is one small glass. Its step scatters from glass to glass by 0.6 to 1.2 V, depending on the layer, so only the mean of many is a prediction. A state's shares are as our DFT code divides it among the atoms, and another division would give other shares.", "caution": "Some of these results are doubtful; see the notes after them.", "zero_of_the_shifts": "The blank only adds HfO₂ to HfO₂, which should shift nothing, yet its vacuum step lies 0.26 ± 0.05 V from that of the stack with no layer, for an unknown cause. So the zero of these shifts is unsure by about that much, and those from the blank were mostly more negative than the measured ones. This layer's mean shift is negative from the blank and positive from the stack with no layer, so the calculation doesn't show which way it moves a threshold.", "threshold_shift_of_all_cells_V": {"mean": -0.224, "standard_error": 0.069, "cells": 126, "mean_from_the_stack_with_no_layer": 0.037}, "r2SCAN": {"vacuum_step_hafnia_less_silica_eV": -0.781, "slab_gap_eV": 4.272, "highest_filled_state_shares": {"O": 0.94, "Si": 0.0, "Hf": 0.03, "Pm": 0.0, "Zr": 0.03}, "lowest_empty_state_shares": {"O": 0.54, "Si": 0.06, "Hf": 0.07, "Pm": 0.25, "Zr": 0.08}, "threshold_shift_V": -0.837, "largest_force_left_eV_per_angstrom": 0.119, "dopants": {"Pm": {"effective_coordination_number": 4.15, "oxygen_bond_angstrom": 2.301, "share_of_its_oxygens_on_Si": 0.38, "share_of_its_oxygens_on_Hf": 0.38}, "Zr": {"effective_coordination_number": 5.14, "oxygen_bond_angstrom": 2.082, "share_of_its_oxygens_on_Si": 0.32, "share_of_its_oxygens_on_Hf": 0.48}}, "Si_O_Si_bridges": 43, "oxygens_on_one_Si": 10, "O_O_bonds": 0}, "structure_from_the_learned_potentials": {"cell_angstrom": [10.5, 10.5, 29.0], "elements": "O O O O Si O Si O O O O O Si O O Si Si Si O Si Si O O O Si O Si O O Si O O O Si O O O O O Si Si O O Si O O O O O Si Si O O O O O O Si Si O Si O O O Si Si O O Si O O Si O O Hf Hf O O O O O O O O O Hf Hf O Hf O Hf Hf Hf Hf O O Hf O Hf O O O O O O O O Hf Hf O Hf Hf Hf O O O Hf O O O O O O Hf O Hf O O O O O O Hf Hf O O O Hf O O O O Hf Hf O O Pm Zr Zr O Zr O O O Zr O Zr O Pm O O Zr O O O O O", "tags": "10110000110111101011100100001110110111110001000101110100000011100101001011211212112221121211122221221211121222221122222121121111121221211112221211111111111111111111111", "positions_angstrom": [[4.092, 8.708, 9.531], [8.443, 6.073, 7.655], [7.399, 7.85, 11.287], [5.274, 9.769, 11.708], [9.724, 2.888, 8.136], [2.887, 0.908, 7.841], [4.263, 3.494, 6.808], [10.034, 6.24, 5.645], [1.021, 9.307, 9.773], [2.699, 1.997, 10.443], [4.219, 4.968, 6.142], [10.211, 6.634, 9.927], [3.541, 1.776, 9.068], [5.258, 6.477, 10.223], [0.845, 5.254, 11.811], [7.697, 0.242, 5.666], [2.556, 1.611, 12.024], [8.454, 5.959, 6.022], [7.733, 1.183, 11.379], [0.391, 3.794, 12.453], [6.979, 6.108, 13.935], [3.634, 6.554, 8.003], [2.22, 6.694, 5.839], [9.929, 0.059, 11.382], [1.938, 1.7, 6.754], [7.77, 4.581, 5.431], [6.352, 8.117, 5.925], [4.83, 7.526, 5.781], [7.809, 5.537, 10.061], [5.062, 9.864, 10.106], [7.753, 0.401, 17.995], [3.028, 2.708, 6.052], [8.916, 8.869, 8.896], [9.116, 5.685, 9.105], [8.655, 2.882, 6.949], [9.318, 1.823, 9.314], [5.761, 7.064, 14.521], [6.59, 5.655, 12.409], [3.865, 1.543, 12.978], [9.212, 1.556, 10.92], [7.491, 9.409, 8.309], [9.236, 10.458, 5.222], [0.541, 7.594, 7.74], [0.782, 9.629, 11.344], [6.641, 9.567, 5.193], [3.904, 3.24, 8.401], [10.012, 4.357, 8.771], [6.633, 9.752, 9.618], [6.643, 8.289, 7.508], [3.888, 7.074, 9.535], [6.75, 6.407, 10.977], [2.703, 0.737, 15.163], [7.672, 0.173, 7.3], [0.791, 8.054, 11.922], [0.144, 10.117, 7.507], [0.609, 8.67, 5.338], [5.844, 3.1, 6.637], [0.024, 8.908, 8.588], [0.727, 7.261, 6.139], [7.322, 1.73, 5.114], [0.979, 6.64, 10.975], [1.666, 2.805, 12.628], [2.494, 6.726, 10.352], [1.306, 0.767, 5.582], [0.179, 10.134, 5.877], [4.094, 1.428, 14.625], [0.671, 2.4, 7.555], [9.849, 2.899, 11.57], [3.73, 6.478, 6.406], [7.495, 7.1, 5.379], [4.748, 0.838, 9.556], [7.357, 3.101, 6.02], [7.534, 1.914, 19.996], [4.961, 1.857, 20.249], [7.392, 7.141, 23.458], [6.373, 0.154, 19.706], [2.235, 5.447, 20.03], [8.54, 1.892, 23.886], [2.278, 8.88, 19.971], [8.866, 3.643, 22.073], [2.699, 3.649, 18.256], [10.222, 8.877, 20.179], [3.29, 5.388, 23.884], [0.892, 3.639, 21.88], [0.853, 8.891, 23.839], [1.088, 0.056, 19.774], [9.112, 1.897, 18.568], [8.541, 8.89, 23.886], [6.432, 3.58, 19.739], [6.14, 3.644, 21.874], [3.703, 8.948, 18.503], [3.683, 1.806, 18.627], [1.022, 7.205, 19.698], [7.392, 3.642, 23.46], [3.296, 8.895, 23.883], [6.099, 8.893, 23.828], [4.732, 8.894, 22.353], [10.238, 1.713, 20.238], [9.983, 8.892, 22.364], [3.295, 1.892, 23.882], [9.34, 9.507, 16.063], [3.611, 3.642, 22.065], [8.384, 6.884, 14.094], [2.476, 7.101, 18.148], [9.608, 5.017, 16.381], [3.616, 7.142, 22.073], [10.215, 2.084, 16.798], [4.731, 1.894, 22.353], [7.395, 0.14, 23.459], [0.851, 1.893, 23.841], [9.983, 1.893, 22.365], [2.145, 3.64, 23.463], [5.834, 7.264, 16.542], [10.276, 0.021, 18.207], [8.864, 7.145, 22.068], [6.095, 5.393, 23.83], [2.145, 7.142, 23.464], [6.142, 7.14, 21.872], [0.894, 7.145, 21.879], [4.98, 5.267, 20.106], [3.615, 0.144, 22.066], [10.196, 3.69, 18.682], [4.559, 2.773, 15.347], [2.15, 0.141, 23.465], [10.265, 4.172, 13.872], [6.489, 7.077, 19.802], [1.312, 8.91, 15.127], [2.252, 1.846, 20.041], [4.968, 0.164, 18.26], [0.847, 5.396, 23.831], [4.992, 8.996, 20.226], [8.537, 5.394, 23.883], [4.729, 5.391, 22.355], [3.67, 5.475, 18.517], [6.099, 1.895, 23.827], [7.5, 8.867, 19.671], [10.196, 5.647, 20.169], [1.271, 3.67, 19.835], [7.509, 6.816, 17.877], [8.868, 0.142, 22.074], [0.894, 0.141, 21.884], [6.143, 0.141, 21.873], [8.817, 9.011, 18.086], [9.979, 5.395, 22.359], [10.119, 7.306, 18.003], [5.238, 3.122, 18.131], [10.133, 7.153, 15.37], [9.341, 3.166, 15.371], [7.291, 0.04, 15.566], [2.444, 0.157, 18.1], [6.084, 3.642, 16.299], [5.0, 7.248, 18.484], [4.179, 8.463, 16.446], [1.954, 0.034, 12.044], [7.31, 9.762, 11.912], [6.975, 8.92, 16.682], [0.532, 0.299, 15.826], [7.542, 5.318, 19.944], [3.447, 9.019, 14.437], [7.724, 3.634, 17.92], [5.244, 0.271, 14.877], [9.04, 5.376, 18.374], [4.996, 5.352, 16.803], [7.062, 4.782, 14.914], [7.674, 9.844, 13.788], [10.166, 1.34, 14.471], [7.515, 2.136, 15.598]]}, "structure_after_r2SCAN": {"cell_angstrom": [10.5, 10.5, 29.0], "elements": "O O O O Si O Si O O O O O Si O O Si Si Si O Si Si O O O Si O Si O O Si O O O Si O O O O O Si Si O O Si O O O O O Si Si O O O O O O Si Si O Si O O O Si Si O O Si O O Si O O Hf Hf O O O O O O O O O Hf Hf O Hf O Hf Hf Hf Hf O O Hf O Hf O O O O O O O O Hf Hf O Hf Hf Hf O O O Hf O O O O O O Hf O Hf O O O O O O Hf Hf O O O Hf O O O O Hf Hf O O Pm Zr Zr O Zr O O O Zr O Zr O Pm O O Zr O O O O O", "tags": "10110000110111101011100100001110110111110001000101110100000011100101001011211212112221121211122221221211121222221122222121121111121221211112221211111111111111111111111", "positions_angstrom": [[4.049, 8.719, 9.493], [8.443, 6.073, 7.655], [7.326, 7.83, 11.281], [5.186, 9.764, 11.679], [9.724, 2.888, 8.136], [2.887, 0.908, 7.841], [4.263, 3.494, 6.808], [10.034, 6.24, 5.645], [1.03, 9.304, 9.76], [2.599, 1.993, 10.394], [4.219, 4.968, 6.142], [10.189, 6.648, 9.908], [3.515, 1.786, 9.068], [5.22, 6.477, 10.195], [0.799, 5.227, 11.766], [7.697, 0.242, 5.666], [2.446, 1.627, 11.974], [8.454, 5.959, 6.022], [7.686, 1.126, 11.345], [0.258, 3.79, 12.402], [6.87, 6.025, 13.861], [3.634, 6.554, 8.003], [2.22, 6.694, 5.839], [9.922, 0.066, 11.336], [1.938, 1.7, 6.754], [7.77, 4.581, 5.431], [6.352, 8.117, 5.925], [4.83, 7.526, 5.781], [7.786, 5.538, 10.036], [5.021, 9.87, 10.077], [7.416, 0.408, 17.849], [3.028, 2.708, 6.052], [8.915, 8.876, 8.899], [9.102, 5.678, 9.104], [8.655, 2.882, 6.949], [9.29, 1.799, 9.277], [5.624, 6.937, 14.416], [6.519, 5.565, 12.33], [3.756, 1.619, 12.913], [9.154, 1.532, 10.883], [7.491, 9.409, 8.309], [9.236, 10.458, 5.222], [0.541, 7.594, 7.74], [0.748, 9.616, 11.322], [6.641, 9.567, 5.193], [3.904, 3.24, 8.401], [10.012, 4.357, 8.771], [6.591, 9.746, 9.593], [6.643, 8.289, 7.508], [3.86, 7.085, 9.526], [6.706, 6.384, 10.947], [2.341, 0.767, 14.964], [7.672, 0.173, 7.3], [0.769, 8.046, 11.896], [0.144, 10.117, 7.507], [0.609, 8.67, 5.338], [5.844, 3.1, 6.637], [0.024, 8.908, 8.588], [0.727, 7.261, 6.139], [7.322, 1.73, 5.114], [0.951, 6.626, 10.96], [1.514, 2.778, 12.588], [2.474, 6.724, 10.351], [1.306, 0.767, 5.582], [0.179, 10.134, 5.877], [3.79, 1.427, 14.558], [0.671, 2.4, 7.555], [9.732, 2.918, 11.489], [3.73, 6.478, 6.406], [7.495, 7.1, 5.379], [4.721, 0.865, 9.572], [7.357, 3.101, 6.02], [7.179, 1.909, 19.843], [4.599, 1.85, 20.079], [7.009, 7.153, 23.285], [5.995, 0.146, 19.542], [1.897, 5.486, 19.873], [8.157, 1.903, 23.713], [1.893, 8.892, 19.78], [8.483, 3.654, 21.9], [2.347, 3.673, 18.098], [9.828, 8.915, 19.959], [2.906, 5.399, 23.71], [0.509, 3.65, 21.707], [0.47, 8.902, 23.666], [0.768, 0.12, 19.62], [8.754, 1.95, 18.415], [8.158, 8.901, 23.713], [6.096, 3.59, 19.615], [5.757, 3.655, 21.7], [3.342, 8.975, 18.326], [3.341, 1.842, 18.456], [0.666, 7.209, 19.52], [7.009, 3.653, 23.286], [2.912, 8.906, 23.709], [5.716, 8.904, 23.654], [4.348, 8.905, 22.18], [9.888, 1.756, 20.085], [9.6, 8.904, 22.191], [2.911, 1.904, 23.709], [9.025, 9.509, 16.006], [3.228, 3.653, 21.892], [8.241, 6.843, 13.996], [2.072, 7.101, 17.949], [9.29, 5.055, 16.246], [3.233, 7.154, 21.9], [9.746, 2.118, 16.578], [4.348, 1.905, 22.18], [7.012, 0.152, 23.286], [0.467, 1.905, 23.668], [9.6, 1.904, 22.192], [1.762, 3.652, 23.29], [5.464, 7.254, 16.388], [9.96, 0.134, 18.07], [8.481, 7.156, 21.895], [5.712, 5.404, 23.657], [1.762, 7.153, 23.291], [5.759, 7.152, 21.698], [0.511, 7.156, 21.706], [4.636, 5.281, 19.926], [3.232, 0.156, 21.893], [9.874, 3.694, 18.494], [4.188, 2.744, 15.353], [1.766, 0.153, 23.292], [10.067, 4.178, 13.78], [6.123, 7.017, 19.624], [0.921, 8.956, 14.93], [1.913, 1.885, 19.882], [4.642, 0.191, 18.048], [0.464, 5.408, 23.658], [4.591, 9.058, 20.043], [8.154, 5.406, 23.71], [4.345, 5.403, 22.182], [3.307, 5.503, 18.336], [5.716, 1.906, 23.653], [7.113, 8.831, 19.494], [9.858, 5.643, 19.988], [0.923, 3.71, 19.674], [7.019, 6.604, 17.713], [8.484, 0.153, 21.9], [0.51, 0.152, 21.711], [5.759, 0.152, 21.7], [8.57, 9.102, 18.067], [9.596, 5.406, 22.186], [9.707, 7.32, 17.844], [4.904, 3.164, 18.011], [9.824, 7.288, 15.402], [8.919, 3.275, 15.178], [6.859, 0.04, 15.588], [2.117, 0.198, 17.95], [5.751, 3.655, 16.205], [4.596, 7.26, 18.341], [3.804, 8.443, 16.265], [1.922, 0.016, 12.028], [7.205, 9.74, 11.94], [6.647, 8.854, 16.637], [0.1, 0.371, 15.615], [7.22, 5.302, 19.865], [3.026, 9.114, 14.338], [7.384, 3.637, 17.796], [4.868, 0.223, 14.841], [8.673, 5.365, 18.206], [4.601, 5.35, 16.61], [6.949, 4.648, 14.786], [7.373, 9.86, 13.823], [9.77, 1.371, 14.248], [7.102, 2.118, 15.533]]}, "notes_on_the_results": {"known_limit": "Where our DFT code holds a lanthanide's 4f shell in the core, it uses pslibrary's PAW files with an added f projector. That projector was set by agreement with VASP, so a repeat in VASP isn't wholly independent. "}, "run_times": ["melt and quench of 2 cells with the learned potential PET-MAD, 64 runs (167 atoms): 2,367 to 5,759 s each on 4 vCPUs (AMD EPYC, Intel Xeon).", "r²SCAN relaxation in our DFT code, 127 runs (167 atoms): 127 to 958 s each on 16 vCPUs (AMD EPYC, Intel Xeon).", "HSE06 single point in our DFT code, 4 runs (167 atoms): 510 to 1,216 s each on 16 vCPUs (AMD EPYC, Intel Xeon)."]}